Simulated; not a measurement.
{"formula": "Mg3Sb2", "space_group": "P-3m1", "property": "point defect", "of": {"defect": "Fe on Mg's site", "site": ["Mg", "2d", "1/3", "2/3", 0.3666]}, "method": {"name": "HSE06 supercell at one k-point, with the atoms held where r²SCAN+rVV10 left them after a search in PBEsol, and corrected for its size", "program": "VASP 6.6.1, with our DFT code for the band gap and the permittivities, and pydefect 0.10.1 for the correction", "known_error": "Twelve levels of V to Ni in five semiconductors, none an oxide or halide, lay 0.2 eV too near the valence band on average and up to 0.75."}, "notes": ["Charges from +2 to −2 were calculated, in a supercell of 50 atoms whose images lie 10.7 Å apart. There, at one mean-value k-point, away from Γ, VASP relaxed 27 defect structures with PBEsol, and then, with r²SCAN+rVV10, the best at each charge that the defect held. A relaxation stops, often at its first step in the second functional, once it is predicted to gain under 4 meV more in the first or 8 meV in the second, and that gain is counted. One that runs out of steps may have up to 50 meV left. The size correction (after Kumagai and Oba) uses a static permittivity of 25 to 27 by axis. Of two sites it is on the one that is lowest at a charge of 0, by 0.54 eV in PBEsol. Its other charges were started only there, and on another site its levels may differ.", "Where Fe has a partly filled d or f shell, its levels are less sure, since its structures and spins come from semilocal functionals, and a hybrid too can misplace such a shell.", "An electron that might trap itself beside it wasn't sought. Only the nearest neighbours are listed, so longer bonds may be left out.", "The remaining notes are on the crystal's structure and ground state.", "A real form can lie above another if it is made at high pressure or temperature. DFT can also misrank two forms, as r²SCAN puts rutile above anatase, and hcp Co above bcc.", "Without spin–orbit coupling, a narrow gap in r²SCAN+rVV10 of a compound of Sb, Te, Hg or Tl can be too wide as well as too narrow.", "With spin–orbit coupling a gap in r²SCAN+rVV10 is usually too narrow, so it needn't be nearer the real one than the gap without."], "caution": "The crystal's structure or ground state is in some doubt; see the notes after the results.", "values": {"host_band_gap_eV": 0.62, "stable_charges": [0], "transition_levels": []}, "structure": {"cell": {"a": 4.554, "c": 7.216}, "sites": [["Mg", "1a", 0, 0, 0], ["Mg", "2d", "1/3", "2/3", 0.3666], ["Sb", "2d", "1/3", "2/3", 0.7721]], "relaxed_in": "r²SCAN+rVV10", "starting_structure": "a measured one from the Crystallography Open Database"}, "ground_state": {"method": "r²SCAN+rVV10", "program": "our DFT code", "energy_above_hull_meV_per_atom": 7, "magnetic_order": "none"}, "notes_on_the_results": {"notes": ["VASP then ran HSE06 on four of the defect's structures and on the perfect cell, with the atoms held. Those are the states that were stable in r²SCAN or might become so, with any other spin that lay lowest in PBEsol but that neither of the two could hold, and the hybrid hasn't tested any other charge. The valence-band top is the perfect cell's highest level, moved by r²SCAN's step from its k-point to the true top, and the gap of 0.6 eV is HSE06's by our DFT code. These values leave out spin–orbit coupling, which narrows the ground state's gap by 0.12 eV.", "The defect is neutral at every Fermi level, with no level found in the gap. No positive state was found to be stable in the gap (though the crossing (+1/0) lies only 0.21 eV inside the valence band). No negative state was found to be stable in the gap (though the crossing (0/−1) lies only 0.03 eV inside the conduction band).", "Counting from the valence-band top, the study from r²SCAN+rVV10's energies, in the same gap, has (+1/0) at 0.09 eV; (0/−1) at 0.51 eV.", "At a charge of 0, with four unpaired electrons and 97% of the atoms' spin on one Fe, it has 4 Sb at 2.72 to 2.76 Å and 3 Mg at 2.97 to 3.10 Å, where Mg had 4 Sb at 2.81 to 2.93 Å and 3 Mg at 3.26 Å, and lies 0.3 Å off the site.", "In HSE06 some of the charge is in a band at a charge of +2, so that state is left out.", "The remaining notes are on the crystal's structure and ground state.", "The crystal lies 7 meV per atom above another structure of this formula, one from the Materials Project in space group Ia-3."]}, "run_times": {"this_property": ["Our DFT code, r²SCAN single point, 2 runs (5 atoms): 3 s (100 k-points) and 4 s (320 k-points) on 4 vCPUs (AMD EPYC).", "Our DFT code, r²SCAN single point with band energies, 4 runs (5 atoms): from 4 s (240 k-points, bands at 12 k-points) to 7 s (240 k-points, bands at 118 k-points) on 4 vCPUs (AMD EPYC), summing to 23 s.", "Our DFT code, HSE06 single point with band energies (5 atoms, 144 k-points, bands at 2 k-points): 33 s on 16 vCPUs (AMD EPYC).", "Our DFT code, r²SCAN DFPT Γ-point phonons, permittivity and Born charges with their ground state (5 atoms, 144 k-points, 1,152-point k-mesh for the density and further k-points of its own for the field's response): 46 s on 16 vCPUs (AMD EPYC).", "pydefect, finite-size charge corrections, 30 runs: 2 to 4 s each on 4 vCPUs, summing to 74 s.", "Its runs, timed or not, include those on the perfect crystal, and the semilocal search for the defect's structures."]}}